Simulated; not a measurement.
{"material": "Fd-3m LaPt₂(100) on P4/mmm Ba₂Nb₅O₉(001)", "family": "joints between two conductors", "design": {"substrate": "Ba2Nb5O9", "film": "LaPt2", "fit": 1}, "method": "One abrupt interface between two stoichiometric slabs in vacuum, at 0 K, with the film strained to the substrate. Indices are on the axes of each space group's standard setting. Each crystal was relaxed beforehand in r²SCAN+rVV10 in VASP. The learned potential PET-MAD ranked its faces and endings, and with D3 chose the arrangement, and but for magnetic metals and some other magnets set the film's thinning and inner displacements and each slab's far face, which DFT holds as they are. r²SCAN+rVV10 in our DFT code (PAW, 480 eV, dipole correction) relaxed up to 6 Å on each side of the interface, and the same atoms of each slab alone, for up to three pairs of endings. The values are those of the pair with the highest work of separation less the cost of its two cuts, which is the potential's less what the bare slabs gain in DFT.", "check_against_measurements": {"summary": "The works were compared with published values for 30 pairs. The 6 pairs of solid elements, whose values rest on estimated surface energies, were 0.27 J/m² off (root mean square), but the 24 of a metal on a carbide, nitride or boride, mostly measured as liquid drops and then raised by 28% (the median by which the solid metals' calculated surface energies exceed their liquids' measured surface tensions), were 1.3 J/m² too high on average, and their differences hardly beat predicting none (1.15 against 1.26 J/m²). The work functions of 41 faces, nearly all of elements, were 0.31 eV off, and 0.11 eV too low on average. Works between other compounds, and the distance, are unchecked. About a fifth of the library was added after this comparison: most of its magnets, ordered alloys and semimetals, every crystal of over 24 atoms, and those with Pr, Nd or a noble gas.", "properties": {"work of separation": {"bar": "missed, with an error in a change of 1.18 J/m², against a bar of 0.45 and 1.44 for predicting no change", "least_change_taken_as_resolved": "1.45 J/m²"}, "contact potential": {"bar": "missed, with an error in a change of 0.41 eV, against a bar of 0.30 and 0.82 for predicting no change", "least_change_taken_as_resolved": "0.45 eV"}}}, "warnings": ["Nothing tests how far the two crystals would react in time, or whether this interface could be grown. Other faces, endings or oxygen contents can give very different values."], "caution": "Some of these results are doubtful; see the notes after them.", "substrate": {"formula": "Ba2Nb5O9", "space_group": "P4/mmm", "lattice_lengths_A": [4.168, 4.168, 12.203], "face": "(001)", "cells_in_the_ending": 1, "outer_planes_before_relaxing": "NbO₂, Nb₂O at 2.1 Å", "on_the_relaxed_bare_face": "each element's outermost atom lies at a depth of 0.0 Å for O, 0.1 Å for Nb and 6.1 Å for Ba", "bare_work_function_eV": 3.11}, "film": {"formula": "LaPt2", "space_group": "Fd-3m", "lattice_lengths_A": [7.801, 7.801, 7.801], "face": "(100)", "cells_in_the_ending": 1, "outer_planes_before_relaxing": "La, Pt₂ at 1.0 Å, La at 2.0 Å, Pt₂ at 2.9 Å", "on_the_relaxed_bare_face": "each element's outermost atom lies at a depth of 0.0 Å for La and 0.6 Å for Pt", "note": "The lattice lengths are the unstrained crystal's, and the bare levels the strained film's.", "bare_work_function_eV": 2.41}, "fit": "5 cells of LaPt₂(100) on 8 of Ba₂Nb₅O₉(001), with [031] along [110], in 139.0 Å² and 218 atoms; the film is strained by −4.4% and −4.4% in the plane and +5.7% along its normal", "values": {"work_of_separation_J_per_m2": 1.83, "shortest_distance_across_A": 2.42, "contact_potential_eV": -0.7}, "standard_errors": {}, "definitions": {"work_of_separation_J_per_m2": "The energy to part the interface into two relaxed slabs, with the film still strained.", "shortest_distance_across_A": "The shortest distance between an atom of the substrate and one of the film.", "contact_potential_eV": "The film's work function less the substrate's, on the bare faces that join."}, "search": ["the learned potential PET-MAD, with D3's dispersion, relaxed 48 placings of 6 pairs of endings, and has a work of separation of 1.93 J/m² for this one", "Ba₂Nb₅O₉ ends, before relaxing and in one cell of its face, in NbO₂, Nb₂O at 2.1 Å", "LaPt₂ ends, before relaxing and in one cell of its face, in La, Pt₂ at 1.0 Å, La at 2.0 Å, Pt₂ at 2.9 Å"], "other_endings": ["in the same DFT with LaPt₂ ending in Pt, La at 1.0 Å, Pt₂ at 2.0 Å, La at 2.9 Å (the cut goes through a plane of Pt₂, and leaves it partly filled, with Pt), which ranks 0.22 J/m² behind: contact potential +0.17 eV and work of separation 1.72 J/m², with a bare work function of 3.27 eV for LaPt₂ and La–O nearest across (its joined cell's furthest atom, of La, moved 2.90 Å; less sure, for a rearranged joined cell, a rearranged bare slab and an unsettled relaxation)", "in the same DFT with LaPt₂ ending in Pt₂, La at 1.0 Å, Pt₂ at 2.0 Å, La at 2.9 Å, which ranks 0.33 J/m² behind: contact potential +0.68 eV and work of separation 1.55 J/m², with a bare work function of 3.79 eV for LaPt₂ and La–O nearest across (its joined cell's furthest atom, of La, moved 1.82 Å; less sure, for a rearranged joined cell, the start of a reaction or of mixing and an unsettled relaxation)"], "bonding": "shortest distance across 2.42 Å (La–O, the film's atom first); contacts within 1.17 times their covalent radii and 0.7 Å of both atoms' shortest: La–O 16.5 per nm² at 2.42–2.96 Å, Pt–Nb 4.3 per nm² at 2.81–3.27 Å", "structure": {"cell_A": [[8.336, 8.336, 0.0], [-8.336, 8.336, 0.0], [0.0, 0.0, 38.4]], "symbols": "Ba O Nb O O O Ba O O Nb Nb Nb O Nb O O Ba O Nb O O O Ba O O Nb Nb Nb O Nb O O Ba O Nb O O O Ba O O Nb Nb Nb O Nb O O Ba O Nb O O O Ba O O Nb Nb Nb O Nb O O Ba O Nb O O O Ba O O Nb Nb Nb O Nb O O Ba O Nb O O O Ba O O Nb Nb Nb O Nb O O Ba O Nb O O O Ba O O Nb Nb Nb O Nb O O Ba O Nb O O O Ba O O Nb Nb Nb O Nb O O Pt Pt La Pt Pt La Pt Pt La Pt Pt La Pt Pt La Pt Pt La Pt Pt La Pt Pt La Pt Pt La Pt Pt La Pt Pt La Pt Pt La Pt Pt La Pt Pt La Pt Pt La Pt Pt La Pt Pt La Pt Pt La Pt Pt La Pt Pt La Pt Pt La Pt Pt La Pt Pt La Pt Pt La Pt Pt La Pt Pt La Pt Pt La Pt Pt La Pt Pt La Pt Pt La", "substrate_atoms": 128, "positions_from_the_learned_potential_A": [[-4.16, 4.17, 7.59], [-2.09, 6.25, 7.46], [-2.08, 6.25, 9.44], [-4.17, 6.25, 9.42], [-2.08, 4.16, 9.42], [-2.09, 6.25, 11.41], [-4.17, 4.17, 11.56], [-4.16, 6.25, 13.43], [-2.08, 4.17, 13.48], [-2.08, 6.26, 13.59], [-4.19, 6.27, 15.55], [-2.07, 4.11, 15.6], [-4.17, 4.18, 15.6], [-2.18, 6.3, 17.67], [-4.23, 6.25, 17.66], [-2.09, 4.21, 17.78], [-4.16, 8.33, 7.59], [-2.09, 10.41, 7.46], [-2.08, 10.42, 9.44], [-4.17, 10.42, 9.42], [-2.08, 8.33, 9.42], [-2.09, 10.42, 11.41], [-4.17, 8.34, 11.56], [-4.17, 10.42, 13.46], [-2.07, 8.33, 13.43], [-2.08, 10.42, 13.59], [-4.15, 10.41, 15.59], [-2.09, 8.34, 15.55], [-4.17, 8.34, 15.57], [-2.11, 10.44, 17.57], [-4.16, 10.46, 17.73], [-2.11, 8.37, 17.65], [-8.33, 8.33, 7.59], [-6.26, 10.41, 7.46], [-6.25, 10.42, 9.44], [-0.0, 2.08, 9.42], [-6.25, 8.33, 9.42], [-6.25, 10.42, 11.41], [-8.34, 8.34, 11.56], [0.0, 2.09, 13.47], [-6.26, 8.34, 13.44], [-6.25, 10.42, 13.58], [-0.06, 2.08, 15.6], [-6.25, 8.31, 15.57], [8.33, 8.33, 15.57], [-6.2, 10.31, 17.71], [0.04, 2.1, 17.73], [-6.39, 8.3, 17.7], [0.01, 4.17, 7.59], [2.08, 6.25, 7.46], [2.08, 6.25, 9.44], [-0.0, 6.25, 9.42], [2.09, 4.16, 9.42], [2.08, 6.25, 11.41], [0.0, 4.17, 11.56], [0.0, 6.24, 13.46], [2.07, 4.16, 13.47], [2.08, 6.25, 13.61], [0.05, 6.24, 15.59], [2.1, 4.19, 15.59], [0.01, 4.16, 15.65], [2.21, 6.15, 17.61], [0.02, 6.12, 17.72], [2.14, 4.09, 17.76], [0.01, 8.33, 7.59], [2.08, 10.41, 7.46], [2.08, 10.42, 9.44], [-0.0, 10.42, 9.42], [2.09, 8.33, 9.42], [2.08, 10.42, 11.41], [0.0, 8.34, 11.56], [0.0, 10.41, 13.44], [2.08, 8.33, 13.45], [2.08, 10.42, 13.58], [-0.02, 10.43, 15.57], [2.1, 8.29, 15.57], [0.01, 8.33, 15.8], [2.04, 10.59, 17.64], [-0.03, 10.49, 17.69], [2.21, 8.37, 17.7], [0.01, 12.5, 7.59], [2.08, 14.58, 7.46], [2.08, 14.59, 9.44], [-0.0, 14.59, 9.42], [2.09, 12.5, 9.42], [2.08, 14.59, 11.41], [0.0, 12.5, 11.56], [-0.0, 14.6, 13.44], [2.09, 12.5, 13.42], [-6.25, 6.26, 13.57], [0.02, 14.58, 15.56], [2.07, 12.52, 15.53], [-0.01, 12.5, 15.56], [2.03, 14.61, 17.56], [-0.04, 14.62, 17.68], [2.14, 12.59, 17.63], [-4.16, 12.5, 7.59], [-2.09, 14.58, 7.46], [-2.08, 14.59, 9.44], [4.17, 6.25, 9.42], [-2.08, 12.5, 9.42], [-2.09, 14.59, 11.41], [-4.17, 12.5, 11.56], [4.17, 6.26, 13.43], [-2.09, 12.51, 13.45], [6.25, 6.25, 13.58], [4.13, 6.24, 15.55], [-2.09, 12.48, 15.59], [-4.17, 12.49, 15.56], [-2.08, 14.46, 17.72], [4.22, 6.27, 17.65], [-2.18, 12.46, 17.75], [4.18, 8.33, 7.59], [6.25, 10.41, 7.46], [6.25, 10.42, 9.44], [4.17, 10.42, 9.42], [6.25, 8.33, 9.42], [6.25, 10.42, 11.41], [4.17, 8.34, 11.56], [4.17, 10.41, 13.47], [6.24, 8.34, 13.48], [-2.08, 2.08, 13.62], [4.22, 10.43, 15.59], [6.26, 8.39, 15.61], [4.17, 8.34, 15.73], [-2.03, 2.14, 17.66], [4.17, 10.52, 17.73], [6.27, 8.34, 17.78], [1.37, 5.42, 30.94], [0.55, 2.97, 30.93], [-1.54, 5.03, 30.77], [3.06, 6.26, 28.97], [0.54, 7.1, 28.96], [0.96, 4.19, 28.18], [-1.96, 3.77, 26.97], [-1.12, 6.27, 26.97], [1.8, 6.69, 25.98], [-0.3, 4.6, 24.98], [2.19, 3.75, 25.01], [-0.69, 7.61, 23.93], [1.35, 5.38, 22.96], [0.41, 2.97, 22.91], [-1.8, 4.93, 22.02], [2.75, 6.2, 20.65], [0.22, 7.08, 21.23], [0.34, 4.24, 19.47], [-1.96, 12.09, 30.94], [-2.78, 9.64, 30.93], [-4.88, 11.7, 30.77], [-0.27, 12.93, 28.97], [-2.8, 13.77, 28.96], [-2.37, 10.86, 28.18], [-5.29, 10.44, 26.97], [3.88, 4.6, 26.97], [-1.54, 13.35, 25.98], [-3.54, 11.29, 25.03], [-1.04, 10.54, 24.83], [4.15, 5.42, 23.51], [-2.07, 12.22, 22.49], [-2.75, 9.68, 22.91], [-4.07, 12.0, 19.86], [0.24, 13.23, 20.81], [-2.32, 14.3, 20.5], [0.06, 8.28, 18.73], [-0.3, 0.42, 30.94], [-1.11, 14.64, 30.93], [5.13, 8.36, 30.77], [-6.94, 9.6, 28.97], [-1.13, 2.1, 28.96], [-0.71, 15.86, 28.18], [4.71, 7.11, 26.97], [5.54, 9.6, 26.97], [0.13, 1.68, 25.98], [6.41, 7.87, 24.94], [0.62, 15.52, 24.93], [-2.38, 2.44, 24.03], [0.02, 0.37, 22.73], [-0.94, 14.58, 22.92], [5.3, 8.15, 22.16], [1.68, 1.82, 20.64], [-1.13, 2.08, 20.84], [-0.1, 16.52, 19.39], [-3.63, 7.09, 30.94], [-4.45, 4.63, 30.93], [-6.54, 6.69, 30.77], [-1.94, 7.93, 28.97], [-4.47, 8.77, 28.96], [-4.04, 5.85, 28.18], [1.38, 13.78, 26.97], [-6.13, 7.93, 26.97], [-3.2, 8.35, 25.98], [-5.27, 6.3, 24.96], [-2.8, 5.42, 24.96], [-5.58, 9.59, 23.54], [-3.58, 7.17, 22.98], [-4.54, 4.58, 22.91], [-6.1, 6.71, 21.59], [-2.36, 7.03, 20.34], [-4.29, 8.93, 20.86], [-4.24, 4.32, 19.23], [3.04, 10.43, 30.94], [2.22, 7.97, 30.93], [0.12, 10.03, 30.77], [4.73, 11.26, 28.97], [2.2, 12.11, 28.96], [2.63, 9.19, 28.18], [-0.29, 8.77, 26.97], [0.54, 11.27, 26.97], [3.46, 11.69, 25.98], [1.4, 9.54, 25.03], [3.89, 8.67, 24.94], [0.96, 12.54, 23.75], [2.89, 10.41, 23.05], [2.25, 7.88, 22.89], [-0.35, 10.15, 21.48], [4.67, 10.78, 21.17], [2.03, 11.17, 20.52], [4.12, 8.38, 19.15]], "relaxed_positions_A": [[-4.16, 4.17, 7.59], [-2.09, 6.25, 7.46], [-2.08, 6.25, 9.44], [-4.17, 6.25, 9.42], [-2.08, 4.16, 9.42], [-2.09, 6.25, 11.41], [-4.17, 4.17, 11.56], [-4.17, 6.25, 13.42], [-2.08, 4.16, 13.48], [-2.08, 6.25, 13.58], [-4.17, 6.26, 15.53], [-2.08, 4.16, 15.6], [-4.16, 4.17, 15.58], [-2.16, 6.31, 17.64], [-4.22, 6.21, 17.61], [-2.09, 4.21, 17.76], [-4.16, 8.33, 7.59], [-2.09, 10.41, 7.46], [-2.08, 10.42, 9.44], [-4.17, 10.42, 9.42], [-2.08, 8.33, 9.42], [-2.09, 10.42, 11.41], [-4.17, 8.34, 11.56], [-4.17, 10.42, 13.46], [-2.08, 8.33, 13.42], [-2.09, 10.42, 13.57], [-4.18, 10.41, 15.58], [-2.1, 8.33, 15.53], [-4.17, 8.34, 15.56], [-2.1, 10.43, 17.59], [-4.15, 10.47, 17.71], [-2.04, 8.37, 17.61], [-8.33, 8.33, 7.59], [-6.26, 10.41, 7.46], [-6.25, 10.42, 9.44], [-0.0, 2.08, 9.42], [-6.25, 8.33, 9.42], [-6.25, 10.42, 11.41], [-8.34, 8.34, 11.56], [-0.0, 2.09, 13.47], [-6.26, 8.34, 13.45], [-6.25, 10.42, 13.59], [-0.01, 2.08, 15.6], [-6.26, 8.35, 15.56], [8.33, 8.34, 15.6], [-6.19, 10.32, 17.68], [0.04, 2.09, 17.71], [-6.37, 8.29, 17.68], [0.01, 4.17, 7.59], [2.08, 6.25, 7.46], [2.08, 6.25, 9.44], [-0.0, 6.25, 9.42], [2.09, 4.16, 9.42], [2.08, 6.25, 11.41], [0.0, 4.17, 11.56], [0.0, 6.24, 13.46], [2.08, 4.16, 13.46], [2.08, 6.25, 13.59], [0.0, 6.24, 15.56], [2.09, 4.15, 15.58], [0.01, 4.16, 15.64], [2.17, 6.18, 17.62], [0.01, 6.19, 17.68], [2.12, 4.11, 17.71], [0.01, 8.33, 7.59], [2.08, 10.41, 7.46], [2.08, 10.42, 9.44], [-0.0, 10.42, 9.42], [2.09, 8.33, 9.42], [2.08, 10.42, 11.41], [0.0, 8.34, 11.56], [-0.0, 10.41, 13.42], [2.09, 8.33, 13.44], [2.09, 10.42, 13.57], [0.0, 10.43, 15.53], [2.1, 8.35, 15.54], [0.01, 8.33, 15.64], [2.03, 10.54, 17.62], [-0.03, 10.42, 17.62], [2.16, 8.36, 17.65], [0.01, 12.5, 7.59], [2.08, 14.58, 7.46], [2.08, 14.59, 9.44], [-0.0, 14.59, 9.42], [2.09, 12.5, 9.42], [2.08, 14.59, 11.41], [0.0, 12.5, 11.56], [-0.01, 14.6, 13.43], [2.09, 12.5, 13.41], [-6.26, 6.25, 13.57], [-0.02, 14.58, 15.55], [2.08, 12.51, 15.52], [-0.01, 12.5, 15.55], [2.03, 14.59, 17.56], [-0.02, 14.62, 17.64], [2.15, 12.56, 17.6], [-4.16, 12.5, 7.59], [-2.09, 14.58, 7.46], [-2.08, 14.59, 9.44], [4.17, 6.25, 9.42], [-2.08, 12.5, 9.42], [-2.09, 14.59, 11.41], [-4.17, 12.5, 11.56], [4.17, 6.26, 13.44], [-2.09, 12.5, 13.45], [6.25, 6.25, 13.58], [4.18, 6.24, 15.54], [-2.09, 12.5, 15.56], [-4.17, 12.5, 15.57], [-2.08, 14.48, 17.67], [4.2, 6.27, 17.64], [-2.19, 12.47, 17.7], [4.18, 8.33, 7.59], [6.25, 10.41, 7.46], [6.25, 10.42, 9.44], [4.17, 10.42, 9.42], [6.25, 8.33, 9.42], [6.25, 10.42, 11.41], [4.17, 8.34, 11.56], [4.17, 10.42, 13.46], [6.25, 8.34, 13.47], [-2.08, 2.08, 13.59], [4.18, 10.43, 15.58], [6.25, 8.35, 15.59], [4.17, 8.34, 15.63], [-2.05, 2.12, 17.68], [4.16, 10.47, 17.71], [6.25, 8.32, 17.73], [1.36, 5.41, 30.95], [0.55, 2.95, 30.94], [-1.55, 5.01, 30.78], [3.06, 6.25, 28.99], [0.53, 7.09, 28.98], [0.96, 4.17, 28.19], [-1.96, 3.76, 26.98], [-1.13, 6.25, 26.98], [1.79, 6.67, 25.99], [-0.3, 4.58, 25.0], [2.19, 3.72, 25.0], [-0.7, 7.62, 23.97], [1.37, 5.38, 22.98], [0.41, 2.97, 22.91], [-1.78, 4.9, 22.03], [2.52, 6.19, 20.55], [0.11, 7.12, 21.34], [0.28, 4.22, 19.37], [-1.97, 12.08, 30.95], [-2.79, 9.62, 30.94], [-4.88, 11.68, 30.78], [-0.28, 12.91, 28.99], [-2.8, 13.76, 28.98], [-2.38, 10.84, 28.19], [-5.3, 10.43, 26.98], [3.87, 4.59, 26.98], [-1.54, 13.34, 25.99], [-3.55, 11.29, 25.04], [-1.03, 10.54, 24.85], [4.13, 5.48, 23.55], [-2.16, 12.23, 22.53], [-2.79, 9.68, 22.94], [-4.09, 12.17, 19.75], [0.33, 13.13, 20.84], [-2.16, 14.29, 20.51], [0.06, 8.3, 18.88], [-0.3, 0.41, 30.95], [-1.12, 14.62, 30.94], [5.12, 8.35, 30.78], [-6.95, 9.58, 28.99], [-1.14, 2.09, 28.98], [-0.71, 15.84, 28.19], [4.71, 7.09, 26.98], [5.54, 9.59, 26.98], [0.12, 1.67, 25.99], [6.42, 7.86, 24.94], [0.63, 15.53, 24.95], [-2.39, 2.42, 24.02], [-0.01, 0.35, 22.73], [-0.9, 14.53, 22.95], [5.36, 8.12, 22.1], [1.68, 1.83, 20.64], [-1.11, 2.07, 20.82], [-0.08, 16.53, 19.31], [-3.64, 7.08, 30.95], [-4.45, 4.62, 30.94], [-6.55, 6.68, 30.78], [-1.95, 7.91, 28.99], [-4.47, 8.76, 28.98], [-4.05, 5.84, 28.19], [1.37, 13.76, 26.98], [-6.13, 7.92, 26.98], [-3.21, 8.34, 25.99], [-5.29, 6.27, 24.97], [-2.81, 5.39, 25.0], [-5.61, 9.56, 23.52], [-3.56, 7.14, 23.01], [-4.52, 4.58, 22.91], [-6.12, 6.72, 21.61], [-2.43, 6.98, 20.35], [-4.33, 8.89, 20.88], [-4.27, 4.32, 19.23], [3.03, 10.41, 30.95], [2.22, 7.95, 30.94], [0.12, 10.01, 30.78], [4.72, 11.25, 28.99], [2.2, 12.09, 28.98], [2.62, 9.17, 28.19], [-0.29, 8.76, 26.98], [0.54, 11.25, 26.98], [3.46, 11.67, 25.99], [1.41, 9.54, 25.04], [3.89, 8.62, 24.92], [0.98, 12.51, 23.76], [2.92, 10.4, 23.06], [2.26, 7.88, 22.82], [-0.46, 10.22, 21.46], [4.68, 10.78, 21.17], [2.03, 10.97, 20.48], [4.08, 8.33, 19.16]], "largest_force_eV_per_A": 0.103}, "notes_on_the_results": {"warnings": ["The joined cell has rearranged, moving an atom of La in LaPt₂ by 3.6 Å, and another search could end elsewhere.", "The crystals have begun to react or mix, and the values include that. These atoms have lost at least half of their shortest bonds to their own crystal, and are bonded to the other: 1 La of LaPt₂ (from Pt to O).", "Alone, the slab of LaPt₂ has rearranged, moving an atom of La by 3.7 Å. Its bare levels are that slab's, and the work is measured against it.", "Relaxation hadn't settled in the joined cell (0.10 eV/Å)."]}, "run_times": ["structure search with the learned potential PET-MAD and D3 (218 atoms): 847 s on 16 vCPUs (AMD EPYC).", "r²SCAN+rVV10 relaxation of a slab in our DFT code, 10 runs (128 to 218 atoms): 1,456 to 22,814 s each on 16 vCPUs (AMD EPYC, Intel Xeon).", "r²SCAN+rVV10 single point of a slab in our DFT code, 3 runs (218 atoms): 2,426 to 6,234 s each on 60 vCPUs (AMD EPYC, Intel Xeon).", "r²SCAN+rVV10 single point of a slab in our DFT code (128 atoms): 1,337 s on 16 vCPUs (Intel Xeon).", "r²SCAN+rVV10 relaxation of a slab in our DFT code, 3 runs (90 atoms): 233 to 373 s each on 16 vCPUs (Intel Xeon).", "r²SCAN+rVV10 single point of a slab in our DFT code, 3 runs (90 atoms): 301 to 688 s each on 16 vCPUs (Intel Xeon)."]}